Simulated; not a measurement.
{"formula": "Fr2NaAlAs2", "space_group": "Ibam", "property": "relaxed structure and formation energy", "method": {"name": "r²SCAN+rVV10", "program": "dft", "known_error": "On compounds with a large volume per atom in our tests, it missed measured formation enthalpies by 0.06 eV per atom and volumes by 1.7% on average."}, "notes": ["A learned potential took the relaxation's first steps, and DFT finished it. No distortion of lower symmetry was looked for, except any that an order of spins or orbitals brings, so the crystal may be unstable against one.", "The values with spin–orbit coupling rest on a further run, with no atom moved. All the others leave it out.", "The hull is built from a list of measured and predicted phases of these elements, in the same method. Most of those were relaxed by a learned potential and then loosely by DFT, which in a few left the potential's cell as it was.", "Our list of phases has no other structure of this formula, so none was compared.", "Nearly all the compounds of Fr from which the hull is built are copies of like elements' compounds, so a missing competing phase is likelier than usual.", "Francium has no stable isotope, so this crystal is radioactive.", "The gap in r²SCAN+rVV10 is typically 20 to 30% too narrow, by our tests."], "values": {"formation_energy_eV_per_atom": -0.709, "energy_above_hull_meV_per_atom": 0, "band_gap_eV": 1.35, "gap_is_direct": false, "least_direct_gap_eV": 1.54, "density_g_per_cm3": 5.65, "volume_Å3_per_atom": 31.66, "magnetic_order": "none", "formation_energy_with_spin_orbit_eV_per_atom": -0.714, "band_gap_with_spin_orbit_eV": 1.35, "least_direct_gap_with_spin_orbit_eV": 1.44, "dimensions_of_bonding": 3, "is_polar": false, "nearest_neighbours_Å": {"Al–As": 2.54, "Na–As": 2.97, "Fr–As": 3.62}, "neighbours": {"Fr": "5 As at 3.62 to 4.10 Å, 2 Na at 3.71 Å and 2 Al at 3.86 Å [1 more As at 4.33 Å]", "Na": "4 As at 2.97 Å [NaAs₄ tetrahedron, angles 92 to 126°]", "Al": "4 As at 2.54 Å [AlAs₄ tetrahedron, angles 99 to 115°]", "As": "2 Al at 2.54 Å (81° apart), 2 Na at 2.97 Å and 5 Fr at 3.62 to 4.10 Å"}, "shortest_distances_of_other_pairs_Å": {"Na–Na": 3.29, "Al–Al": 3.29, "Na–Al": 3.44}, "lowest_mixture_of_other_formulas": [{"formula": "Fr3Al2As3", "space_group": "P2_1/m", "share_of_atoms": 0.444, "formation_energy_eV_per_atom": -0.701, "structure_is_by_analogy": true}, {"formula": "Fr3AlAs2", "space_group": "P2_1/c", "share_of_atoms": 0.333, "formation_energy_eV_per_atom": -0.625, "structure_is_by_analogy": true}, {"formula": "Na3As", "space_group": "P6_3/mmc", "share_of_atoms": 0.222, "formation_energy_eV_per_atom": -0.544, "structure_is_from": "the Materials Project"}], "energy_above_that_mixture_meV_per_atom": -68}, "structure": {"cell": {"a": 6.877, "b": 16.785, "c": 6.582}, "sites": [["Fr", "8j", 0.226, 0.1752, 0], ["Na", "4a", 0, 0, 0.25], ["Al", "4b", 0.5, 0, 0.25], ["As", "8j", 0.1998, 0.4191, 0]], "relaxed_in": "r²SCAN+rVV10", "before_relaxation": {"source": "a guess, made by putting other elements into another crystal's structure, with its cell estimated from like compounds, by learned potentials and a fit to DFT's volumes", "space_group": "Ibam", "cell": {"a": 6.998, "b": 16.791, "c": 6.653}, "sites": [["Fr", "8j", 0.2303, 0.1739, 0], ["Na", "4a", 0, 0, 0.25], ["Al", "4b", 0.5, 0, 0.25], ["As", "8j", 0.1992, 0.4176, 0]]}}, "notes_on_the_results": {"notes": ["Through its 4 As, Na shares edges with 2 Na and 2 Al, and corners with 4 Al. Through its 4 As, Al shares edges with 2 Na and 2 Al, and corners with 4 Na. That count leaves out Fr.", "The strongest bonds, judged by their lengths, form a three-dimensional network, which would be layers without the Fr–As bonds of 4.10 Å or more.", "The formation energy is relative to bcc Fr (a calculated form, as the solid has never been made), bcc Na, fcc Al and grey As.", "The relaxed crystal is itself among the listed phases, one built by analogy with a form of Cs₂NaAlAs₂.", "No moments survive from a start with parallel spins.", "The band gap is indirect, from a point near k = (0.36, 0.06, 0) to Γ. The least direct gap lies at Γ. Here k is in the reciprocal axes of the conventional cell."]}, "run_times": {"relaxation_and_ground_state": ["The learned potential PET-MAD, first guess at the structure, which DFT may not use (12 atoms): 15 s on 4 vCPUs (AMD EPYC).", "r²SCAN+rVV10 single point, 3 runs (12 atoms): from 39 s (16 k-points) to 2.0 min (24 k-points, spin-polarised) on 4 vCPUs (Intel Xeon), summing to 3.5 min.", "r²SCAN+rVV10 relaxation (12 atoms, 72 k-points, 7 steps): 43 s on 16 vCPUs (AMD EPYC).", "r²SCAN+rVV10 single point with band energies (12 atoms, 32 k-points, bands at 61 k-points): 10 s on 16 vCPUs (AMD EPYC).", "r²SCAN+rVV10 single point with band energies (12 atoms, 32 k-points, bands at 25 k-points): 75 s on 4 vCPUs (Intel Xeon).", "r²SCAN+rVV10+SOC single point with band energies (12 atoms, 16 k-points, bands at 11 k-points): 30 s on 16 vCPUs (AMD EPYC).", "Together these used 42 vCPU-minutes."]}}